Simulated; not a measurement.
{"formula": "RbCuZrSe3", "space_group": "Cmcm", "property": "the gap in a hybrid made for molecules, with unscreened exchange at long range", "method": {"name": "a long-range corrected hybrid, starting from the crystal as relaxed in r²SCAN+rVV10", "program": "dft", "settings": {"hybrid": "CAM-B3LYP"}, "run_in": "CAM-B3LYP", "as_run": ["The DFT code calculated the crystal as relaxed in r²SCAN+rVV10, with no atom moved, in CAM-B3LYP, which has 19% exact exchange at short range and 65% at long range, with parameters fitted to molecules."], "in_general": "CAM-B3LYP (Yanai et al., 2004) and LC-ωPBE (Vydrov and Scuseria, 2006) lack a crystal's screening. Spin–orbit coupling and zero-point motion are left out. Allowing for those, in our tests CAM-B3LYP's gaps were 1 to 3 eV too wide in semiconductors and main-group oxides, and LC-ωPBE's 4 to 5, reaching 5 and 7 with partly filled d shells. CAM-B3LYP was within about 1 eV in alkali halides and alkaline-earth fluorides. The DFT code gives the levels and the moments. Our own scripts find the band edges, taking levels between the k-mesh's points from a like hybrid of shorter range."}, "notes": ["The DFT code calculated the crystal as relaxed in r²SCAN+rVV10, with no atom moved, in CAM-B3LYP, which has 19% exact exchange at short range and 65% at long range, with parameters fitted to molecules."], "structure": {"cell": {"a": 3.891, "b": 15.067, "c": 10.187}, "sites": [["Rb", "4c", 0, 0.2543, 0.25], ["Cu", "4c", 0, 0.5346, 0.25], ["Zr", "4a", 0, 0, 0], ["Se", "4c", 0, 0.9374, 0.25], ["Se", "8f", 0, 0.3791, 0.5518]], "relaxed_in": "r²SCAN+rVV10", "starting_structure": "a calculated one from the Alexandria database"}, "values": {"band_gap_by_CAM-B3LYP_in_eV": 3.52}, "notes_on_the_results": {"notes": ["Band gap (CAM-B3LYP): 3.52 eV, direct, at Γ. r²SCAN+rVV10's own gap is 0.48 eV, and direct."]}, "run_times": {"this_calculation": ["CAM-B3LYP single point (12 atoms, 81 k-points): 3.7 min on 16 vCPUs (AMD EPYC).", "The DFT code, double-range-separated hybrid single point with band energies (12 atoms, 81 k-points, bands at 5 k-points): 3.3 min on 16 vCPUs (AMD EPYC).", "Together these used 1.9 vCPU-hours."]}}